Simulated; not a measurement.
{"formula": "CsBa2Cr2F11", "space_group": "I4/mmm", "property": "relaxed structure and formation energy", "method": {"name": "r²SCAN+U (U = 1 eV on Cr)", "program": "dft", "known_error": "On oxides and halides with a U in our tests, it missed measured formation enthalpies by 0.03 eV per atom and volumes by 1% on average. Its competing phases and elements may have used one too. Put on one zero, their energies agreed within 0.13 meV per atom in nine of ten, but about one magnetic run in fifty ended in another state."}, "notes": ["A learned potential took the relaxation's first steps, and DFT finished it. No distortion of lower symmetry was looked for, except any that an order of spins or orbitals brings, so the crystal may be unstable against one.", "The hull is built from a list of measured and predicted phases of these elements, in the same method. Most of those were relaxed by a learned potential and then loosely by DFT, which in a few left the potential's cell as it was.", "The energies of the metals with a U, and of O₂, F₂ and Cl₂, each have a shift that is fitted to measured formation enthalpies.", "In our tests on fluorides of Cr and Co, the method favoured the metal's higher valence by about 0.2 eV per metal atom, which bears on the energy above the hull.", "A label such as F1 counts that element's sites, in the structure's order.", "The formation energy is relative to bcc Cs, bcc Ba, Cr's fitted energy and F₂'s fitted energy.", "Our list of phases has no other structure of this formula, so none was compared.", "In our tests on five chlorides and bromides, the gap in r²SCAN with a U was up to 1.5 eV too narrow. We have tested no fluoride, whose gap may be several eV too narrow.", "r²SCAN+U can choose the wrong magnetic order, or give one to a crystal that really has none."], "structure": {"cell": {"a": 6.022, "c": 15.205}, "sites": [["Cs", "2a", 0, 0, 0], ["Ba", "4d", 0, 0.5, 0.25], ["Cr", "4e", 0, 0, 0.3736], ["F", "2b", 0, 0, 0.5], ["F", "4e", 0, 0, 0.2486], ["F", "16m", 0.2238, 0.2238, 0.3654]], "relaxed_in": "r²SCAN+U (U = 1 eV on Cr)", "before_relaxation": {"source": "a measured one from the Crystallography Open Database", "space_group": "I4/mmm", "cell": {"a": 6.048, "c": 15.08}, "sites": [["Cs", "2a", 0, 0, 0], ["Ba", "4d", 0, 0.5, 0.25], ["Cr", "4e", 0, 0, 0.3742], ["F", "2b", 0, 0, 0.5], ["F", "4e", 0, 0, 0.2485], ["F", "16m", 0.221, 0.221, 0.3655]]}}, "values": {"formation_energy_eV_per_atom": -3.558, "energy_above_hull_meV_per_atom": 0, "band_gap_eV": 4.11, "gap_is_direct": false, "least_direct_gap_eV": 4.15, "density_g_per_cm3": 4.34, "volume_Å3_per_atom": 17.23, "magnetic_order": "antiferromagnetic", "kind_of_order_is_decided_in_this_method": true, "net_moment_μB_per_formula_unit": 0.0, "dimensions_of_bonding": 3, "is_polar": false, "nearest_neighbours_Å": {"Cr–F": 1.9, "Ba–F": 2.77, "Cs–F": 3.12}, "neighbours": {"Cs": "8 F at 3.12 Å [distorted CsF₈ cube; 2 more F at 3.78 Å]", "Ba": "12 F (8 at 2.77 and 4 at 3.01 Å) [distorted BaF₁₂ cuboctahedron]", "Cr": "6 F (1 at 1.90, 4 at 1.91 and 1 at 1.92 Å) [CrF₆ octahedron, angles 86 to 94°]", "F1": "2 Cr at 1.92 Å (180° apart)", "F2": "1 Cr at 1.90 Å and 4 Ba at 3.01 Å", "F3": "1 Cr at 1.91 Å, 2 Ba at 2.77 Å and 1 Cs at 3.12 Å"}, "shortest_distances_of_other_pairs_Å": {"Ba–Cr": 3.55, "Cr–Cr": 3.84}, "lowest_mixture_of_other_formulas": [{"formula": "CsBaCrF6", "space_group": "C2/m", "share_of_atoms": 0.562, "formation_energy_eV_per_atom": -3.505, "structure_is_from": "our own calculations"}, {"formula": "BaCrF5", "space_group": "P2_12_12_1", "share_of_atoms": 0.438, "formation_energy_eV_per_atom": -3.615, "structure_is_from": "the Materials Project"}], "energy_above_that_mixture_meV_per_atom": -5}, "measured": ["Measured at 293 K: a = 6.048 Å and c = 15.080 Å (European Journal of Solid State and Inorganic Chemistry 26, 427, 1989; COD 4030247). The relaxed volume is the same. In the measured cell, the relaxed fractional coordinates put every atom within 0.03 Å of its measured place.", "Measured: volume 17.24 Å³/atom (293 K, diffraction)."], "notes_on_the_results": {"notes": ["Through its 12 F, Ba shares faces with 4 Ba and 4 Cr, and corners with 4 Ba. Through its 6 F, Cr shares faces with 4 Ba, and a corner with 1 Cr (Cr–F–Cr 180°). That count leaves out Cs.", "The relaxed crystal is itself among the listed phases, one from the Materials Project, and the Materials Project or the COD lists a sample in its space group.", "Occupations of the d shells' natural orbitals, out of 1 for each spin, with U = 1 eV on Cr: Cr, majority 0.98, 0.97 × 2, 0.25, 0.24 and minority 0.20, 0.19, 0.09 × 3.", "The band gap is indirect, from the zone-boundary point k = (0.5, 0.5, 0.5) to the zone-boundary point k = (0, 0, 1). The least direct gap lies at the zone-boundary point k = (0, 0, 1). Here k is in the reciprocal axes of the conventional cell."]}, "run_times": {"relaxation_and_ground_state": ["r²SCAN+U single point, 10 runs (spin-polarised): from 10 s (16 atoms, 32 k-points, light settings) to 38 s (16 atoms, 147 k-points) on 4 vCPUs (AMD EPYC), summing to 3.1 min.", "r²SCAN+U single point, 2 runs (32 atoms, 32 k-points, spin-polarised, light settings): 13 to 17 s each on 16 vCPUs (AMD EPYC).", "r²SCAN+U relaxation (16 atoms, 32 k-points, spin-polarised, 5 steps): 13 s on 16 vCPUs (AMD EPYC).", "r²SCAN+U single point (16 atoms, 32 k-points, light settings): 16 s on 4 vCPUs (AMD EPYC).", "r²SCAN+U single point with band energies, 2 runs (16 atoms, 147 k-points, spin-polarised): 21 s (bands at 15 k-points) and 24 s (bands at 41 k-points) on 16 vCPUs (AMD EPYC).", "Together these used 37 vCPU-minutes."]}}